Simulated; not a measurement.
{"formula": "In2Te5", "space_group": "Cc", "property": "effective masses", "method": {"name": "r²SCAN+rVV10 without spin–orbit coupling or phonons, as the bare bands' conductivity masses, averaged over each edge's carriers at 300 K", "program": "The DFT code and BoltzTraP2 26.3.1", "known_error": "In our tests against HSE06 with spin–orbit coupling, r²SCAN's mean masses were 8% off for the electrons of 12 semiconductors and 13% off for the holes of nine, which were mostly too light."}, "notes": ["The layers lie in the ab plane.", "A carrier's mass is the harmonic mean over directions.", "The distance to the next band is the least at one k-point, among the states within 0.1 eV of the edge.", "Spin–orbit coupling on its heavy atoms can change the masses markedly.", "Coordinates of k are in the reciprocal axes of the conventional cell.", "The remaining notes are on the crystal's structure and ground state.", "Without spin–orbit coupling, a narrow gap in r²SCAN+rVV10 of a compound of Sb, Te, Hg or Tl can be too wide as well as too narrow."], "values": {"electron_mass_mₑ": 0.32, "electron_masses_by_direction_mₑ": {"normal to the bc plane": 0.18, "along c": 0.39, "along b": 0.98}, "electron_mass_within_layers_mₑ": 0.3, "electron_density_of_states_mass_mₑ": 0.69, "effective_density_of_conduction_states_at_300_K_per_cm3": 1.4e+19, "conduction_bottom_at": "near k = (0.01, 0, 0.32)", "distance_to_the_next_conduction_band_eV": 0.0, "hole_mass_mₑ": 0.48, "hole_masses_by_direction_mₑ": {"at 28° from the normal to the bc plane": 0.23, "at 28° from c": 0.65, "along b": 3.1}, "hole_mass_within_layers_mₑ": 0.49, "hole_density_of_states_mass_mₑ": 1.7, "effective_density_of_valence_states_at_300_K_per_cm3": 5.3e+19, "valence_top_at": "near k = (0.22, 0.04, 0.07)", "distance_to_the_next_valence_band_eV": 0.0}, "structure": {"cell": {"a": 4.333, "b": 16.617, "c": 13.64, "beta": 91.17}, "sites": [["In", "4a", 0, 0.0026, 0], ["In", "4a", 0.0111, 0.3845, 0.1692], ["Te", "4a", 0.0116, 0.0102, 0.7115], ["Te", "4a", 0.024, 0.3065, 0.5897], ["Te", "4a", 0.4674, 0.3408, 0.4366], ["Te", "4a", 0.4879, 0.2701, 0.7404], ["Te", "4a", 0.4957, 0.1026, 0.458]], "relaxed_in": "r²SCAN+rVV10", "starting_structure": "a calculated one from the Materials Project"}, "ground_state": {"method": "r²SCAN+rVV10", "program": "dft", "energy_above_hull_meV_per_atom": 0, "magnetic_order": "none"}, "run_times": {"this_property": ["r²SCAN+rVV10 single point with band energies, 6 runs (14 atoms, 24 k-points): from 14 s (bands at 39 k-points) to 69 s (bands at 320 k-points) on 16 vCPUs (AMD EPYC), summing to 4.6 min.", "r²SCAN+rVV10 single point with band energies (14 atoms, 24 k-points, bands at 2 k-points): 19 s on 4 vCPUs (AMD EPYC).", "BoltzTraP2, band interpolation and Boltzmann transport (14 atoms, 8 bands, 782 irreducible k-points): 27 s on 4 vCPUs (AMD EPYC).", "Together these used 77 vCPU-minutes."]}}